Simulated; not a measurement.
{"formula": "WMo", "space_group": "Fd-3m", "property": "relaxed structure and formation energy", "method": {"name": "r²SCAN", "program": "dft", "known_error": "On alloys and other crystals with few anions or none in our tests, it missed measured formation enthalpies by 0.05 eV per atom and volumes by 1.5% on average. Its competing phases and elements may have used one too. Put on one zero, their energies agreed within 0.13 meV per atom in nine of ten, but about one magnetic run in fifty ended in another state."}, "notes": ["A learned potential took the relaxation's first steps, and DFT finished it. No distortion of lower symmetry was looked for, except any that an order of spins or orbitals brings, so the crystal may be unstable against one.", "The values with spin–orbit coupling rest on a further run, with no atom moved. All the others leave it out.", "The hull is built from a list of measured and predicted phases of these elements, in the same method. Most of those were relaxed by a learned potential and then loosely by DFT, which in a few left the potential's cell as it was.", "In our tests the cohesive energies of 22 transition metals missed by 0.4 eV per atom on average, and a compound carries its elements' errors in proportion.", "The states at the Fermi level are averaged over about 0.1 eV.", "The formation energy is relative to bcc W and bcc Mo."], "caution": "Some of these results are doubtful; see the notes after them.", "structure": {"origin_choice": 2, "cell": {"a": 6.32}, "sites": [["W", "8a", 0.125, 0.125, 0.125], ["Mo", "8b", 0.375, 0.375, 0.375]], "relaxed_in": "r²SCAN", "before_relaxation": {"source": "an ordered model of a disordered alloy, made by putting other elements into a structure from the Materials Project or the Crystallography Open Database and relaxing it with the learned potential PET-OMat", "space_group": "Fd-3m", "origin_choice": 2, "cell": {"a": 6.347}, "sites": [["W", "8a", 0.125, 0.125, 0.125], ["Mo", "8b", 0.375, 0.375, 0.375]]}}, "values": {"formation_energy_eV_per_atom": -0.001, "energy_above_hull_meV_per_atom": 7, "cohesive_energy_eV_per_atom": 6.8, "band_gap_eV": 0.0, "states_at_fermi_level_per_eV_per_atom": 0.51, "unenhanced_sommerfeld_coefficient_mJ_per_K2_per_mol_of_atoms": 1.19, "density_g_per_cm3": 14.72, "volume_Å3_per_atom": 15.78, "magnetic_order": "none", "formation_energy_with_spin_orbit_eV_per_atom": 0.008, "band_gap_with_spin_orbit_eV": 0.0, "states_at_fermi_level_with_spin_orbit_per_eV_per_atom": 0.48, "dimensions_of_bonding": 3, "is_polar": false, "nearest_neighbours_Å": {"W–Mo": 2.74, "W–W": 2.74}, "neighbours": {"W": "4 W at 2.74 Å and 10 Mo (4 at 2.74 and 6 at 3.16 Å)", "Mo": "10 W (4 at 2.74 and 6 at 3.16 Å) and 4 Mo at 2.74 Å"}, "lowest_mixture_of_other_formulas": [{"formula": "W7Mo", "space_group": "R-3m", "share_of_atoms": 0.5, "formation_energy_eV_per_atom": -0.003, "structure_is_from": "Alexandria"}, {"formula": "WMo7", "space_group": "R-3m", "share_of_atoms": 0.5, "formation_energy_eV_per_atom": -0.001, "structure_is_from": "Alexandria"}], "energy_above_that_mixture_meV_per_atom": 1}, "notes_on_the_results": {"notes": ["The crystal lies 7 meV per atom above another structure of this formula, one from OQMD in space group Pm-3m. That structure has a formation energy of −0.008 eV per atom and 15.8 Å³ per atom, and is listed with 2 atoms in its primitive cell. On its own mesh of k-points, that structure's gap is zero in r²SCAN.", "No lower state came from starting with parallel spins."]}, "run_times": {"relaxation_and_ground_state": ["The learned potential PET-MAD, first guess at the structure, which DFT may not use (4 atoms): 12 s on 4 vCPUs (Intel Xeon).", "r²SCAN single point, 4 runs (4 atoms): from 4 s (5×5×5 k-mesh, spin-polarised) to 6 s (8×8×8 k-mesh, spin-polarised, light settings) on 4 vCPUs (AMD EPYC), summing to 19 s.", "r²SCAN relaxation, 2 runs (4 atoms): 6 s (9×9×9 k-mesh, 4 steps) and 10 s (15×15×15 k-mesh, 5 steps) on 4 vCPUs (AMD EPYC).", "r²SCAN single point with band energies (4 atoms, 9×9×9 k-mesh, bands at 132 k-points): 7 s on 4 vCPUs (AMD EPYC).", "r²SCAN single point with density of states (4 atoms, 13×13×13 k-mesh): 7 s on 4 vCPUs (AMD EPYC).", "r²SCAN+SOC single point with density of states (4 atoms, 13×13×13 k-mesh): 8 s on 16 vCPUs (AMD EPYC).", "Together these used 6.2 vCPU-minutes."]}}